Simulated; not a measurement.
{"fragment": "CH3O", "formula": "CH3O", "face": "RuAl(100)", "about": "Part of a network of reactions for the thermal atomic layer deposition of RuAl on itself. The slab was cut from the crystal at rev-vdW-DF2's lattice (a = 2.993 Å), and is 8.8 Å thick, with its lowest 57% of atoms held and Al outermost. In rev-vdW-DF2 it had the lowest surface energy of 8 endings of 5 low-index faces that aren't polar, each in its smallest cell, at chemical potentials midway between those of the film's equilibria with its two neighbouring solids. In rev-vdW-DF2's tests of this slab with Cl, CO and an adatom, a finer k-mesh than the energies' moved an energy of adsorption by up to 0.02 eV (0.9%), a wider cell (where the site was the same) by 0.02 eV (0.9%), and more held layers by 0.02 eV (1.2%), where the percentages are of those energies' mean size.", "method": "Plane-wave PAW DFT. rev-vdW-DF2 made the structures and vibrations, from starts that learned potentials proposed, and r²SCAN+rVV10, optB88-vdW and RPBE are single points on those structures. optB88-vdW is close kin to rev-vdW-DF2, so their agreement shows little, and RPBE has no dispersion, so it binds large fragments too weakly. A star marks what is adsorbed. Each fragment is alone in its cell on a clean face, where a film that grows is crowded and rough. Energies are electronic, with no zero-point energy unless they say so. The slab is Al48Ru36, with its lowest 48 atoms held, in a cell of 1.07 nm² by 25 Å, with a dipole correction. Its k-mesh is 2×2 shifted for structures and 3×3 for energies, which are extrapolated from a Gaussian smearing of 0.2 eV. Each energy had a search for lower electronic states. rev-vdW-DF2's also tested for a magnet, and the other methods have spin only where it found one. Free molecules and solids were relaxed in rev-vdW-DF2 too, in cells and meshes of their own, and each method has one cutoff for them and the slab. Atoms count as bonded within 1.22 times the sum of their covalent radii plus 0.1 Å, and hollows of different stacking aren't told apart. Wavenumbers are with the slab held still, so by the reduced mass the stretch of a bond to one of its atoms is too low, by up to about half where that atom is much the lighter.", "search": "The learned potential PET-MAD relaxed 40 starts, which were made by docking it at random sites. It then tried 16 changes to the lowest. Another learned potential relaxed 96 more starts. DFT relaxed 5 of the proposed structures.", "known_errors": ["Against 9 binding energies of H, O and small molecules on Ru, Rh and Ir, derived from measurements, the mean absolute error was 0.33 eV (29% of the mean size) in rev-vdW-DF2, 0.49 (43%) in r²SCAN+rVV10, 0.33 (29%) in optB88-vdW and 0.29 (25%) in RPBE. In rev-vdW-DF2, all of them were too strong. RPBE's error is mostly that of NH₃ and two alkanes, which it binds too weakly or not at all. In rev-vdW-DF2, 7 differences between them of over 0.2 eV (0.61 on average) were 25% off, and 100% had the right sign. So rev-vdW-DF2 missed our pass mark (0.2 eV and 25%, with differences under 50% off and 85% right in sign). Trends between faces are barely tested. No measured case had a halogen, a precursor or a large ligand, or was on Mo or a compound.", "A random 75 early fragments were searched again, about three times as hard and from another seed. In rev-vdW-DF2 that found a state over 0.1 eV lower (3% of a mean formation energy) in 6 of them, by at most 0.8 eV. The larger ones among them had had about 50 to 65 starts on PET-MAD, where later ones have 112."], "formation_energy_eV": {"reaction": "CH4(g) + H2O(g) → CH3O* + 1.5 H2(g)", "rev-vdW-DF2": -0.34, "r²SCAN+rVV10": -0.19, "optB88-vdW": -0.49, "RPBE": 0.24, "range": "0.73 eV, 232% of their mean size (0.30 eV without RPBE)", "signs": "differ, but only by RPBE's"}, "in_rev-vdW-DF2": {"bonded": "O to 2 Al", "bonds_to_the_slab_Å": {"O5–Al(s)": [1.97, 1.97]}, "own_bonds_Å": {"C1–H2": 1.1, "C1–H3": 1.11, "C1–H4": 1.1, "C1–O5": 1.43}, "bader_charge_e": -0.95, "bader_charges_e": {"C1": 0.48, "H2": 0.01, "H3": -0.03, "H4": 0.01, "O5": -1.41}, "work_function_eV": {"clean": 3.36, "with_it": 3.24}, "largest_move_of_a_slab_atom_Å": 0.18, "wavenumbers_cm-1": "107 109 131 230 295 313 990 1121 1146 1406 1432 1438 2827 2953 2993", "poses_and_their_eV_above_it_on_the_structures_mesh": [["O to 2 Al", 0.0], ["O to 1 Al", 0.04]], "structure_Å": "C1 0.00 0.00 2.72; H2 -0.86 0.35 3.31; H3 0.63 0.88 2.46; H4 0.60 -0.68 3.34; O5 -0.45 -0.68 1.55; Al(s) -1.57 0.09 0.12; Al(s) 0.69 -1.41 0.12"}, "run_times": ["a search for a fragment's poses with the learned potential PET-MAD (89 atoms): 125 s on 16 vCPUs (AMD EPYC).", "relaxations with a learned potential, and not DFT (89 atoms): 11 s on one shared H100.", "rev-vdW-DF2 relaxation of a slab, 6 runs (84 to 89 atoms): 28 to 156 s each on 16 vCPUs (AMD EPYC).", "rev-vdW-DF2 single point on a slab, with a search for lower electronic states, 4 runs (84 to 89 atoms): 19 to 349 s each on 16 vCPUs (AMD EPYC).", "r²SCAN+rVV10 single point on a slab, with a search for lower electronic states, 2 runs (84 to 89 atoms): 89 to 176 s each on 16 vCPUs (AMD EPYC).", "optB88-vdW single point on a slab, with a search for lower electronic states, 2 runs (84 to 89 atoms): 42 to 67 s each on 16 vCPUs (AMD EPYC).", "RPBE single point on a slab, with a search for lower electronic states, 2 runs (84 to 89 atoms): 21 to 45 s each on 16 vCPUs (AMD EPYC).", "rev-vdW-DF2 force constants of an adsorbate by finite differences in the DFT code (89 atoms): 499 s on 16 vCPUs (AMD EPYC)."]}